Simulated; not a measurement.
{"what": "the Ge 2p XPS line, atom by atom", "series": ["the Ge 2p line in this stack, by the atom's bonds and depth, with typical atoms of the commonest and the most unlike bondings", "the core lines of Si₀.₇₅Ge₀.₂₅ on Si(001) and of stacks of the same bonding, by the alloy's share of Ge", "the core lines of Si₀.₇₅Ge₀.₂₅ on Si(001) and of stacks of the same bonding, by the lattice in the plane"], "stack": "Si₀.₇₅Ge₀.₂₅ on Si(001)", "model": "The clean cell has 240 atoms and is 12.2 × 12.2 Å in the plane. It repeats 17 Å of Si₀.₇₅Ge₀.₂₅ and 16 Å of Si, with no vacuum. The cell is a coherent (001) superlattice of 17 Å of Si₀.₇₅Ge₀.₂₅ and 16 Å of Si, with Si's r²SCAN lattice constant in the plane (a = 5.444 Å). The Si₀.₇₅Ge₀.₂₅ is compressed by 0.9%. The alloy is quasi-random, with nearly its mean composition in each plane, and its band edges are those of a small cell that was chosen to match larger random ones'. It was built from the ideal lattices, and r²SCAN relaxed its atoms and, with the alloy ordered, its period.", "method": "XPS binding energies by ΔSCF in VASP 6.6.1, with plane waves to 420 eV and PAW potentials, in the screened hybrid HSE06, the meta-GGA r²SCAN and the GGA PBEsol, each self-consistent. A binding energy is the total energy with one core electron taken from one atom, less the ground state's, with the atoms held. The valence electrons relax about the hole. The hole is spherical and has no spin, and the other core electrons are frozen, so there are no multiplets, spin–orbit splittings, satellites or widths. The structures were relaxed beforehand in our DFT code's HSE06. The runs have the one k-point (¼, ¼, ¼). The electron leaves the cell, and the hole's periodic images are removed by this study's own solution of Komsa and Pasquarello's model, with the layers' calculated optical permittivities. That leaves a lone hole at its nearest interface, with the thick layer on each side going on for ever, and with any layer of under 8.5 Å between them as it is. No layer has free carriers. The PAW files are Ge_d_GW and Si_GW. VASP's warning from BRMIX comes once, as a charged cell's run starts from neutral atoms' densities, and is harmless there. Where mixing didn't settle, a run went on by direct minimisation, and any error from FEXCP is that first try's.", "known_errors": "Against measurements, this study's HSE06 values (r²SCAN's at metals) were off on average by 0.32 eV (28.4%) in 55 shifts of atoms at interfaces or defects (with the right sign in 50 of the 51 of 0.3 eV or more), 0.33 eV (12.1%) in 16 shifts between layers (with the right sign in 16 of the 16 of 0.3 eV or more) and 0.42 eV (42% of a typical shift of 1 eV) in 38 lines counted from another element's or from a metal's Fermi level. Our marks are 25% with nine right signs in ten for each of the first two groups, and 0.5 eV for the third. By those, the first misses. Without GeO₂'s values, whose miss led us to change Ge's PAW file, the first group was 0.29 eV (26.6%) off, and the first misses. 49 more measured values have no calculated one. A measured peak's assignment to a bonding is itself often inferred, and some were measured on another shell, as Ga's and Ge's 3d. Of the shifts in the first two groups, Ge's 5 were 0.70 eV (39%) off, too small. As a test of the frozen core, HSE06's shifts between gas molecules were set against all-electron ΔSCF in PySCF: Ge 2p was, on average over 4 shifts, 0.04 eV (1%) too large. In r²SCAN, a cell of twice the area moved six shifts in three clean stacks by up to 0.04 eV (4% of a shift of 1 eV), and a 4 × 4 mesh of k-points by up to 0.01. A shift between two layers includes this model's interface dipole. Its error can only be judged from the band offsets, which have the functional's own error too. In our DFT code's HSE06 its barrier for holes from Si₀.₇₅Ge₀.₂₅ into Si, as a mean over its interfaces, is 0.04 eV (21%) over the median of 4 laboratories' measurements.", "conventions": "A shift is positive where the binding energy is higher, and counts from a layer's mean line in the clean stack: Ge 2p from that of the Si₀.₇₅Ge₀.₂₅. A mean line is that of the layer's regular inner atoms, with their mean initial state and the mean screening of up to three of them. A shift's initial-state part is that of the core's Kohn–Sham level in the ground state, and its final-state part is the rest, which comes from how the hole is screened. Each binding energy is calculated as a difference from the same line in a gas. A shift uses no measured value. The valence edge of Si₀.₇₅Ge₀.₂₅ is its bulk's, at the layer's middle in the clean stack, in each functional's own bands, and a crystal's includes spin–orbit coupling. Its distance from this cell's last filled level is our DFT code's, with r²SCAN's for PBEsol. A measurement from the Fermi level is higher by that level's height over the edge. An IAO charge is an atom's charge in our DFT code's intrinsic atomic orbitals, in HSE06, without the hole. Atoms keep their numbers in the clean stack. A depth counts from the plane that divides two layers, which an interface's own atoms can lie on either side of. Interface 1 is the (001) interface of Si₀.₇₅Ge₀.₂₅ under Si. Interface 2 is the (001) interface of Si under Si₀.₇₅Ge₀.₂₅.", "mean_lines": [{"line": "Ge 2p", "layer": "Si₀.₇₅Ge₀.₂₅", "inner_atoms": 20, "of_which_a_hole_counts_in_the_mean": 1, "shift_eV": "the zero", "Ge 2p binding energy from the valence edge of Si₀.₇₅Ge₀.₂₅, less that of gaseous GeH₄ from the vacuum, eV": {"HSE06": -7.97, "r²SCAN": -7.83, "PBEsol": -7.58}, "standard_deviation_of_their_initial_state_shifts_in_PBEsol_eV": 0.01, "slope_of_the_layer's_initial_state_shifts_along_z_in_PBEsol_eV_per_nm": 0.0, "part of the line that is screening by the other layers, in the continuum model, eV": 0.0}], "atoms_with_a_hole": [{"atom": "Ge111", "place": "0.7 Å into the Si₀.₇₅Ge₀.₂₅ from interface 1", "bonds_angstrom": {"Si109": 2.383, "Si129": 2.39, "Si101": 2.392, "Si121": 2.393}, "iao_charge": -0.09, "Ge 2p shift, eV": {"HSE06": -0.02, "r²SCAN": -0.02, "PBEsol": -0.02}, "parts_of_PBEsol's_shift_eV": {"initial_state": -0.03, "final_state": 0.01}}, {"atom": "Ge120", "place": "0.7 Å into the Si₀.₇₅Ge₀.₂₅ from interface 1", "bonds_angstrom": {"Si109": 2.381, "Si130": 2.388, "Si124": 2.392, "Ge105": 2.437}, "iao_charge": -0.07, "Ge 2p shift, eV": {"HSE06": 0.0, "r²SCAN": 0.0, "PBEsol": 0.0}, "parts_of_PBEsol's_shift_eV": {"initial_state": 0.0, "final_state": 0.0}}, {"atom": "Ge11", "place": "2.1 Å into the Si₀.₇₅Ge₀.₂₅ from interface 2", "bonds_angstrom": {"Si21": 2.383, "Si9": 2.384, "Ge5": 2.432, "Ge28": 2.435}, "iao_charge": -0.04, "Ge 2p shift, eV": {"HSE06": 0.01, "r²SCAN": 0.01, "PBEsol": 0.01}, "parts_of_PBEsol's_shift_eV": {"initial_state": 0.02, "final_state": -0.01}}, {"atom": "Ge45", "place": "6.2 Å into the Si₀.₇₅Ge₀.₂₅ from interface 2", "bonds_angstrom": {"Si60": 2.387, "Si35": 2.387, "Si36": 2.396, "Si51": 2.403}, "iao_charge": -0.09, "Ge 2p shift, eV": {"HSE06": 0.01, "r²SCAN": 0.01, "PBEsol": 0.0}, "parts_of_PBEsol's_shift_eV": {"initial_state": -0.01, "final_state": 0.01}}, {"atom": "Ge53", "place": "7.6 Å into the Si₀.₇₅Ge₀.₂₅ from interface 2", "bonds_angstrom": {"Si63": 2.375, "Si46": 2.386, "Ge70": 2.43, "Ge42": 2.435}, "iao_charge": -0.04, "Ge 2p shift, eV": {"HSE06": -0.01, "r²SCAN": 0.0, "PBEsol": 0.0}, "parts_of_PBEsol's_shift_eV": {"initial_state": 0.01, "final_state": -0.01}}, {"atom": "Ge58", "place": "7.6 Å into the Si₀.₇₅Ge₀.₂₅ from interface 2", "bonds_angstrom": {"Si63": 2.379, "Si68": 2.393, "Si43": 2.397, "Ge48": 2.439}, "iao_charge": -0.07, "Ge 2p shift, eV": {"HSE06": 0.01, "r²SCAN": 0.0, "PBEsol": 0.01}, "parts_of_PBEsol's_shift_eV": {"initial_state": 0.01, "final_state": 0.0}}], "agreement_of_the_functionals_on_those_shifts": {"margin": 0.1, "all methods": {"on_each_atom's_sign": {"agree": 0, "disagree": 0, "too_close_to_tell": 6}, "on_each_pair's_order": {"agree": 0, "disagree": 0, "too_close_to_tell": 15}}, "r²SCAN against HSE06": {"on_each_atom's_sign": {"agree": 0, "disagree": 0, "too_close_to_tell": 6}, "on_each_pair's_order": {"agree": 0, "disagree": 0, "too_close_to_tell": 15}, "mean_difference": 0.0, "mean_absolute_difference_as_percent_of_the_mean_size": null, "mean_absolute_difference_in_changes_between_atoms_as_percent_of_their_mean_size": null}, "PBEsol against HSE06": {"on_each_atom's_sign": {"agree": 0, "disagree": 0, "too_close_to_tell": 6}, "on_each_pair's_order": {"agree": 0, "disagree": 0, "too_close_to_tell": 15}, "mean_difference": 0.0, "mean_absolute_difference_as_percent_of_the_mean_size": null, "mean_absolute_difference_in_changes_between_atoms_as_percent_of_their_mean_size": null}}, "PBEsol's initial-state shifts of all the Ge atoms, with no hole": [{"layer": "Si₀.₇₅Ge₀.₂₅", "bonded_to": "two Ge and two Si", "atoms": 5, "mean_eV": 0.01, "range_eV": [0.0, 0.02]}, {"layer": "Si₀.₇₅Ge₀.₂₅", "bonded_to": "three Si and one Ge", "atoms": 14, "mean_eV": 0.0, "range_eV": [-0.01, 0.02]}, {"layer": "Si₀.₇₅Ge₀.₂₅", "bonded_to": "four Si", "atoms": 11, "mean_eV": -0.01, "range_eV": [-0.03, 0.01]}], "median minutes for one hole on 32 CPUs, with each functional starting from the last one's orbitals": {"PBEsol": 6.0, "r²SCAN": 8.9, "HSE06": 33.7}, "run_times": ["single points of the ground state in VASP, in PBEsol, then r²SCAN, then HSE06 (240 atoms): 3,167 s on 32 vCPUs (AMD EPYC).", "single points with a core hole in VASP, in PBEsol, then r²SCAN, then HSE06, 6 runs (240 atoms): 1,579 to 14,049 s each on 32 vCPUs (AMD EPYC, Intel Xeon)."]}